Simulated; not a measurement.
{"formula": "Cs3YBi2S6", "space_group": "C2/m", "property": "refractive index and optical absorption", "method": {"name": "r²SCAN+rVV10 by independent particles, moved to HSE06's gap, without excitons, local fields, phonons or spin–orbit coupling", "program": "dft", "known_error": "In our tests on 54 crystals with direct gaps over 1.2 eV, it missed the refractive index measured below the gap by 3% on average, while Abbe numbers were about a quarter too high, and absorption near the edge was often only half the measured."}, "notes": ["If p, d or f levels of Bi form a band edge, spin–orbit coupling mixes them, which can brighten a weak or forbidden transition, though not one that parity forbids.", "The onsets share the error of HSE06's gap. In our tests on 56 compounds of Tl, Pb or Bi, HSE06 without spin–orbit coupling missed the measured gap by 0.5 eV on average, and was usually too wide.", "Coordinates of k are in the reciprocal axes of the conventional cell.", "The remaining notes are on the crystal's structure and ground state.", "Without spin–orbit coupling, the gap in r²SCAN+rVV10 of a compound of Pb, Bi or Po can be far wider than the real one, as it is in PbTe and Bi₂Te₃.", "With spin–orbit coupling a gap in r²SCAN+rVV10 is usually too narrow, so it needn't be nearer the real one than the gap without."], "caution": "Some of these results are doubtful; see the notes after them.", "values": {"refractive_index_at_long_wavelengths": 2.53, "electronic_permittivity": 6.41, "refractive_index_at_589_nm": 2.74, "refractive_index_at_589_nm_by_polarisation": {"perpendicular to the ab plane": 2.58, "along b": 2.82, "along a": 2.82}, "birefringence_at_long_wavelengths": 0.173, "birefringence_at_589_nm": 0.245, "abbe_number": null, "onset_of_direct_absorption_at_1_per_μm_eV": 3.21, "onset_above_band_gap_eV": 0.54, "onset_of_direct_absorption_at_10_per_μm_eV": 3.33, "direct_absorption_at_589_nm_per_μm": 0, "efficiency_of_an_ideal_solar_cell_0.5_μm_thick_by_direct_absorption_percent": 2.8}, "structure": {"cell": {"a": 7.159, "b": 12.4, "c": 8.362, "beta": 106.59}, "sites": [["Cs", "2a", 0, 0, 0], ["Cs", "4g", 0, 0.3307, 0], ["Y", "2d", 0, 0.5, 0.5], ["Bi", "4h", 0, 0.1665, 0.5], ["S", "4i", 0.2376, 0, 0.6889], ["S", "8j", 0.2253, 0.3372, 0.6878]], "relaxed_in": "r²SCAN+rVV10", "starting_structure": "a calculated one from the Alexandria database"}, "ground_state": {"method": "r²SCAN+rVV10", "program": "dft", "energy_above_hull_meV_per_atom": 0, "magnetic_order": "none"}, "notes_on_the_results": {"notes": ["Every transition is moved up by 0.36 eV, which makes the least direct gap 2.68 eV, as in HSE06. That is also its band gap, to within 0.02 eV.", "The transition across r²SCAN+rVV10's least direct gap, at the zone-boundary point k = (0, 0, 0.5), is forbidden or nearly so: its Kane energy 2|p|²/m is under 0.01 eV. The first transition at that point whose mean Kane energy is 1 eV or more lies 0.98 eV higher.", "Direct absorption that is under 1 per μm, but can still matter in a thick piece, begins at the least direct gap of 2.68 eV.", "The polarisations' onsets lie close together: their spread, from where one reaches 1 per μm to where all do, is 0.03 eV.", "Up to 10 eV, the mean ε₂, smoothed by 0.1 eV, has peaks of 13 at 4.2 eV and 4.7 at 7.1 eV.", "The mean index rises by 0.1947 from 656 to 486 nm, for an Abbe number of 9.0, which doesn't count, since the crystal absorbs at or near those wavelengths.", "Sunlight (AM1.5G) offers 4.3 mA/cm² above the band gap of 2.67 eV, of which a film 500 nm thick on a mirror, with no reflection at its front, absorbs 1.3. With only the radiative loss of a perfect absorber with that gap, a film's efficiency would be 2.8%.", "Spin–orbit coupling, which is left out, narrows the least direct gap by 0.57 eV, and may move the onsets by as much. The absorption at 589 nm could then be much stronger. A solar cell's efficiency could be far from this one."]}, "run_times": {"this_property": ["HSE06 single point with band energies (12 atoms, 30 k-points, bands at 6 k-points): 16 s on 16 vCPUs (AMD EPYC).", "r²SCAN+rVV10 single point with independent-particle optics (12 atoms, 48 k-points, 120 bands, k·p interpolation between the k-points): 2.3 min on 4 vCPUs (Intel Xeon).", "r²SCAN+rVV10 single point with independent-particle optics (12 atoms, 48 k-points, 1 k-point for the optics, 28 empty bands): 61 s on 4 vCPUs (Intel Xeon).", "Together these used 17 vCPU-minutes."]}}